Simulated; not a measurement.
{"formula": "Sc4Rh2PtAu", "space_group": "R-3m", "property": "orbital make-up of the electronic states", "method": {"name": "r²SCAN, with Löwdin's projections of the states", "program": "our DFT code", "known_error": "In our tests on 61 crystals, our DFT code and VASP agreed within 0.05 eV on a centre and 1 point on a share nine times in ten, but another choice of orbitals often changes a share by 10 to 60% of itself, and typically moves a centre by 0.1 eV, or by 0.3 for an early metal's d and 0.7 for a metal's p."}, "notes": ["Our DFT code projects the states on free atoms' orbitals, made orthogonal by Löwdin's method, and our own script averages over energy, so counts and shares are approximate.", "A shell's centre is the mean energy of the middle 80% of its filled states, over all its element's atoms, and its marks are the means around their 10% and 90% points. Its count includes its share of the bonds, so a formally empty shell has one too.", "Energies are from the Fermi level, and states are counted down to −12 eV, or −17 for Sc 3d. A shell may have gaps between its marks, so its centre is a mean and needn't be a level. Weight in a distant band can pull a mark far out, and the centre too.", "Densities of states are of both spins, and are converged to about 5%, except beside narrow peaks and in dips. Those at the Fermi level are averaged over about 0.1 eV, so beside a steep edge they take in its tail.", "The rest of the states lies in shells that aren't named, such as most elements' outer s, or in no orbital, as between the atoms. Most metals' empty p shells aren't projected on, so their neighbours' counts and shares take in part of that weight.", "The d shell of Sc is wide enough to take in part of the neighbours' states, so its weight in the filled states and at the Fermi level can be too high.", "These states are calculated without spin–orbit coupling, which would split Au 5d and Pt 5d."], "values": {"filled_shells": {"Sc 3d": {"electrons_per_atom": 1.8, "centre_eV": -2.71, "lower_mark_eV": -5.3, "upper_mark_eV": -0.4}, "Rh 4d": {"electrons_per_atom": 8.5, "centre_eV": -2.6, "lower_mark_eV": -4.0, "upper_mark_eV": -1.5}, "Pt 5d": {"electrons_per_atom": 9.0, "centre_eV": -4.09, "lower_mark_eV": -4.6, "upper_mark_eV": -2.3}, "Au 5d": {"electrons_per_atom": 9.6, "centre_eV": -5.57, "lower_mark_eV": -5.8, "upper_mark_eV": -4.4}}, "states_at_the_fermi_level_per_eV_per_atom": 0.53, "mean_states_per_eV_per_atom_in_ranges_from_the_fermi_level": {"−1.5 to 0 eV": 0.44, "−0.3 to 0 eV": 0.53, "0 to 0.3 eV": 0.58, "0 to 1.5 eV": 0.97}, "shares_at_the_fermi_level_percent": {"Sc 3d": 44, "Rh 4d": 19, "Pt 5d": 5, "Au 5d": 3, "the rest": 29}, "states_at_the_fermi_level_per_eV_per_atom_of_its_element": {"Sc 3d": 0.47, "Rh 4d": 0.4, "Pt 5d": 0.19, "Au 5d": 0.14}}, "structure": {"cell": {"a": 4.629, "c": 22.739}, "sites": [["Sc", "6c", 0, 0, 0.1228], ["Sc", "6c", 0, 0, 0.3733], ["Rh", "6c", 0, 0, 0.2509], ["Pt", "3a", 0, 0, 0], ["Au", "3b", 0, 0, 0.5]], "relaxed_in": "r²SCAN", "starting_structure": "a calculated one from the Alexandria database"}, "ground_state": {"method": "r²SCAN", "program": "our DFT code", "energy_above_hull_meV_per_atom": 44, "magnetic_order": "none"}, "notes_on_the_results": {"notes": ["Within 1.5 eV of the Fermi level the density of states, per eV and atom and averaged over about 0.1 eV, is highest (1.66) at +1.40 eV. Within 1.5 eV of the Fermi level it is lowest (0.31) at −0.85 eV."]}, "run_times": {"this_property": ["Our DFT code, r²SCAN single point with density of states (8 atoms, 9×9×9 k-mesh, 17×17×17 k-mesh for the density of states): 25 s on 16 vCPUs (AMD EPYC)."]}}